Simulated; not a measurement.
{"title": "HCl breaking the last Si–Si back bond of (*Si)SiCl₃, on Si(111), with one H on each top Si atom (after 2 HCl)", "sort": "cleavage of the last back bond", "process": "chemical etching, by neutral molecules or atoms in a vacuum, with no ions, light or solvent", "equation": "(*Si)SiCl₃ + HCl(g) → *SiH + SiCl₄(g)", "notation": "A star marks an atom that is bound to the rest of the solid, a dot a dangling bond, and (g) one molecule or atom in the gas.", "surface": "Si(111), with one H on each top Si atom. On the reacting Si atom, Cl took the place of H. The surface had already been through (*Si)₃SiCl + HCl(g) → (*Si)₂SiCl₂ + *SiH. Then came (*Si)₂SiCl₂ + HCl(g) → (*Si)SiCl₃ + *SiH. Each earlier step gave the lowest such product that a search found, whatever its barrier.", "molecules": ["HCl, hydrogen chloride"], "series": [{"series": "A molecule breaks one of a surface atom's bonds (the proton's relay: none; the surface: Si(111), with one H on each top Si atom; the site: 1; the bond: to *Si (a back bond); the atom's end groups: Cl₃; the atom's bonds to the solid: 1; the earlier steps: 2 × HCl)", "what_changes": "the etchant", "here": "HCl"}, {"series": "A molecule breaks one of a surface atom's bonds (the etchant: HCl; the proton's relay: none; the atom's end groups: Cl₃; the atom's bonds to the solid: 1; the earlier steps: 2 × HCl; the kind of bond: one to the solid)", "what_changes": "the surface and its site", "here": "Si(111), with one H on each top Si atom; site 1; (*Si)SiCl₃; bond to *Si (a back bond)"}, {"series": "A molecule breaks one of a surface atom's bonds (the etchant: HCl; the proton's relay: none; the surface: Si(111), with one H on each top Si atom; the site: 1; the atom's end groups at first: Cl; the kind of bond: one to the solid; the earlier steps' gas: HCl)", "what_changes": "the number of earlier steps on that atom", "here": "2, (*Si)SiCl₃, bond to *Si (a back bond)"}, {"series": "A molecule breaks one of a surface atom's bonds (the etchant: HX; the proton's relay: none; the surface: Si(111), with one H on each top Si atom; the site: 1; the bond: to *Si (a back bond); the atom's end groups: X₃; the atom's bonds to the solid: 1; the earlier steps: 2 × HX)", "what_changes": "the halogen X", "here": "Cl"}], "method": {"slab": "The slab was cut from the bulk crystal, with 3 bilayers and an H-capped back. The lowest bilayer and its H are held. For this record DFT relaxed all but the 27 held atoms of the slab's 76 (Si₅₄H₁₉Cl₃), in a periodic cell of 11.53 by 11.53 Å at 120° (1.15 nm²) that is 27.5 Å high.", "dft": "Plane-wave PAW DFT, with a cutoff of 510 eV (around which the plane waves fade out), a 2×2 mesh of k-points shifted from Γ by 0.5 and 0.5 of a step, Gaussian smearing of 0.01 eV and a dipole correction. Each gas is one molecule in a box, at the same cutoff. Structures were converged on r²SCAN+rVV10's own forces, to 0.03 eV/Å unless a doubt says otherwise, by our optimiser, in which a learned potential only chooses the next point. Each energy is then a single point with a search for lower electronic states, magnetic ones included. The values in HSE06-D3(BJ), rev-vdW-DF2, RPBE and ωB97M-V are such single points on r²SCAN+rVV10's structures, and not those methods' own minima or saddles. RPBE has no dispersion term, so can put a state that dispersion binds, as it does a large adsorbed molecule, far too high.", "search": "Paths were searched with the potential PET-MAD (PET-MAD-S 1.6, learned from r²SCAN without spin), with D3(BJ) added. From 1 choice of reacting atoms it relaxed 112 poses with the bonds half made, tried to climb from 17 of them to saddles, and drove the bonds from 10 other starts, and found 6 paths, repeats included. 3 of the lowest paths were then tried in DFT. The record gives one that runs downhill from the gas if there is one, and otherwise the lowest, preferring those without side reactions. Each saddle has a negative curvature in DFT, and was followed down on both sides. A lower path, or another reaction altogether, may exist. Any barrier between the gas and the path's start wasn't searched for in DFT. Beside those counts, a second search from 30 new starts, with another learned potential, offered DFT one further path. The lowest product was also sought by a second search, from new starts.", "clusters": "A value “on a cluster” is the slab's in ωB97M-V, plus the named method's less ωB97M-V's on H14Cl4Si7, which is cut from each structure around the reacting atoms, with H on its 11 cut bonds. A gas is its own cluster. Those runs are the DFT code's, all-electron and scalar-relativistic, with the functionals in x2c-TZVPPall with added diffuse functions, and with no counterpoise correction. CCSD(T) is on restricted Hartree–Fock orbitals, with a frozen core and frozen natural orbitals, in x2c-TZVPPall, and MP2 adds the step to x2c-QZVPPall with diffuse functions, without extrapolating. Whatever the cluster leaves out, such as most of a molecule's binding by dispersion, stays the hybrid's. As a test of the cut, the change from r²SCAN+rVV10 to ωB97M-V in the reaction energy differs by 0.12 eV between cluster and slab, or 24% of that value. The lowest product has a cluster of its own, around its reacting atoms and any other changed bonds, which is cut from the surface before the step too. No test of that cut is given.", "zero_point_terms": "They are harmonic, from the vibrations of 12 atoms at and around the reacting bonds, with all the others held.", "warnings": "The optimiser's points go through the program's interface for dynamics, which can warn of a trajectory's energy whenever the search jumps to an unrelated structure. A real change of electronic state at a given structure shows against its single point, and is then listed as a doubt."}, "known_errors": ["Where 17 saddles from the same search were set against experiments, mostly for small molecules on silicon and metals, r²SCAN+rVV10's energy from the gas was off by 0.38 eV on average (70% of their mean size), and too low in 16. Against seven measured activation energies of eliminations from silanes, halodisilanes and germanes in the gas, r²SCAN+rVV10 with zero-point terms was off by 0.18 eV on average (8%), and missed our mark on the changes between like reactions (0.28 eV off, or about 100% of their mean size). On those molecules ωB97M-V (7%) and CCSD(T) (5%) met our marks. The highest step of one atom's removal didn't predict the measured activation energies of eight whole etches of Si and SiO₂, and missed our mark. Three of those, all by halogens or their atoms, had a stage for which no path to a stable product was found, and the other five were off by 0.8 eV on average (about 80%).", "In a random 44 steps with a whole barrier, a harder search from another seed moved that by a mean 0.04 eV (3%), and lowered no highest saddle by over 0.05 eV, but in two it found only a barrier 0.3 or 0.5 eV (5 or 48%) higher. Of eight with a partial or stray path, it lowered one by 1.05 eV (75% of those barriers' mean). Of 11 with no barrier, it gave a saddle in one. ", "Energies are electronic ones, extrapolated to no smearing, with no zero-point, thermal or entropy terms and no spin–orbit coupling. They hold for this slab and coverage, and the slab's size wasn't varied for this case.", "A surface that earlier steps prepared may not be in its lowest form. ", "The earlier steps leave the group in a pit, where its neighbours' new atoms can press on it, and its leaving relieves that strain. "], "doubts": ["Some of these results are doubtful; see the notes after them."], "reacting_bonds": {"mechanism_searched": "The reacting Si atom gains Cl, and the Si atom from which it parts gains H.", "site_and_mechanism": "directly", "bonds_to_form": ["Si46–Cl77", "Si45–H78"], "bonds_to_break": ["Cl77–H78", "Si46–Si45"]}, "outcome": "Two saddles were found on the path. Past the highest saddle the etchant's halogen is on another atom, and the named bond is still whole, so that saddle is another bond's.", "values": [{"quantity": "barrier, on a path by way of another bond", "definition": "The energy of saddle 1 less that of the adsorbed complex. It's the path's largest rise from a minimum to a later saddle. The path itself starts 0.10 eV above the latter, and no barrier between those two was calculated.", "eV": {"r²SCAN+rVV10": 1.72, "CCSD(T) on a cluster": 1.99, "HSE06-D3(BJ)": 1.86, "rev-vdW-DF2": 1.58, "RPBE": 2.04, "ωB97M-V": 1.89}, "agreement": "The slab's 4 methods with dispersion span 0.31 eV, or 18% of r²SCAN+rVV10's value.", "zero_point_term_to_add_eV": {"r²SCAN+rVV10": -0.04}}, {"quantity": "saddle's energy from the gas, on a path by way of another bond", "definition": "The energy of saddle 1 less that of the reactants apart. It's negative where the saddle lies below the gas's level.", "eV": {"r²SCAN+rVV10": 1.54, "CCSD(T) on a cluster": 1.81, "HSE06-D3(BJ)": 1.65, "rev-vdW-DF2": 1.4, "RPBE": 2.08, "ωB97M-V": 1.71}, "agreement": "The slab's 4 methods with dispersion agree on the sign, and span 0.31 eV, or 20% of r²SCAN+rVV10's value. RPBE, without dispersion, has the same sign as r²SCAN+rVV10.", "zero_point_term_to_add_eV": {"r²SCAN+rVV10": -0.01}}, {"quantity": "reverse barrier, on a path by way of another bond", "definition": "The energy of saddle 1 less that of the path's end. It's the largest such rise on the way back from the path's end.", "eV": {"r²SCAN+rVV10": 2.39, "CCSD(T) on a cluster": 2.59, "HSE06-D3(BJ)": 2.37, "rev-vdW-DF2": 2.18, "RPBE": 3.11, "ωB97M-V": 2.58}, "agreement": "The slab's 4 methods with dispersion span 0.40 eV, or 17% of r²SCAN+rVV10's value.", "zero_point_term_to_add_eV": {"r²SCAN+rVV10": -0.08}}, {"quantity": "largest rise, on a path by way of another bond", "definition": "Each method's own largest rise from one state to a later one, between the reactants and the products, among the states that it calculated. In r²SCAN+rVV10 it's from the adsorbed complex to saddle 1.", "eV": {"r²SCAN+rVV10": 1.72, "CCSD(T) on a cluster": 1.99, "HSE06-D3(BJ)": 1.86, "rev-vdW-DF2": 1.58, "RPBE": 2.08, "ωB97M-V": 1.89}, "agreement": "The slab's 4 methods with dispersion span 0.31 eV, or 18% of r²SCAN+rVV10's value.", "zero_point_term_to_add_eV": {"r²SCAN+rVV10": -0.04}}, {"quantity": "adsorption energy", "definition": "The energy of the adsorbed complex less that of the reactants apart. It's negative where the gas binds, before it reacts. Only places near the reacting sites were searched.", "eV": {"r²SCAN+rVV10": -0.18, "CCSD(T) on a cluster": -0.18, "HSE06-D3(BJ)": -0.21, "rev-vdW-DF2": -0.18, "RPBE": 0.04, "ωB97M-V": -0.18}, "agreement": "The slab's 4 methods with dispersion agree on the sign, and span 0.03 eV, or 17% of r²SCAN+rVV10's value. RPBE, without dispersion, has the opposite sign to r²SCAN+rVV10.", "zero_point_term_to_add_eV": {"r²SCAN+rVV10": 0.03}}, {"quantity": "reaction energy", "definition": "The energy of the products apart less that of the reactants apart. It's negative where the step releases energy. The surface after was relaxed from this path's end, and may not be in its lowest form.", "eV": {"CCSD(T) on a cluster": -0.39, "HSE06-D3(BJ)": -0.25, "rev-vdW-DF2": -0.43, "RPBE": -1.23, "ωB97M-V": -0.46}, "zero_point_term_to_add_eV": {"r²SCAN+rVV10": 0.06}}, {"quantity": "reaction energy to the lowest product found", "definition": "The same equation's energy, to the lowest product of a separate search over sites and conformers, which a learned potential proposed and DFT relaxed. No path to that product was calculated. This case's series take this value. Its route or site: directly. In it Si45 is bonded to H78, Si54, Si48 and Si30; H78 is bonded to Si45.", "eV": {"r²SCAN+rVV10": -1.32, "CCSD(T) on a cluster": -1.18, "HSE06-D3(BJ)": -1.03, "rev-vdW-DF2": -1.13, "RPBE": -1.93, "ωB97M-V": -1.21}, "agreement": "The slab's 4 methods with dispersion agree on the sign, and span 0.29 eV, or 22% of r²SCAN+rVV10's value. RPBE, without dispersion, has the same sign as r²SCAN+rVV10."}, {"quantity": "reaction energy before anything leaves", "definition": "The energy of the path's end less that of the reactants apart.", "eV": {"r²SCAN+rVV10": -0.85, "CCSD(T) on a cluster": -0.79, "HSE06-D3(BJ)": -0.72, "rev-vdW-DF2": -0.77, "RPBE": -1.03, "ωB97M-V": -0.88}, "agreement": "The slab's 4 methods with dispersion agree on the sign, and span 0.16 eV, or 19% of r²SCAN+rVV10's value. RPBE, without dispersion, has the same sign as r²SCAN+rVV10.", "zero_point_term_to_add_eV": {"r²SCAN+rVV10": 0.07}}, {"quantity": "desorption energy of what leaves", "definition": "The energy of the products apart less that of the path's end. It includes the surface's relaxation afterwards, and no barrier to it was searched for. In r²SCAN+rVV10 its surface after the step lies 0.80 eV above the lowest product found, so a better way to the gas may need up to that much less.", "eV": {"r²SCAN+rVV10": 0.33, "CCSD(T) on a cluster": 0.4, "HSE06-D3(BJ)": 0.47, "rev-vdW-DF2": 0.34, "RPBE": -0.2, "ωB97M-V": 0.41}, "agreement": "The slab's 4 methods with dispersion agree on the sign, and span 0.14 eV, or 42% of r²SCAN+rVV10's value. RPBE, without dispersion, has the opposite sign to r²SCAN+rVV10.", "zero_point_term_to_add_eV": {"r²SCAN+rVV10": -0.01}}], "notes": ["Where two minima follow each other on the path, the saddle between them wasn't located. They can differ in conformation or in bonding.", "HSE06-D3(BJ)'s values are less sure, since the program warned of saddle 1 and saddle 2 (dispersion reference change).", "D3's coefficients for Si switch near these structures, by a step of about 0.07 eV for each such atom, so HSE06-D3(BJ)'s values, and any that build on them, are less sure."], "states": {"about": "All of these are r²SCAN+rVV10's, unless a key names another method. An atom's number is its place in the cell, and a bonded neighbour is any atom within about 1.3 times the sum of the covalent radii, which at a saddle can be a mere contact. Energies count from the surface before the step, with any arriving gas far away. An imaginary wavenumber is from DFT's curvature along a direction that the optimiser's model gave, so its size is a lower limit. Stiff vibrations are the harmonic ones above 1300 cm⁻¹, of the atoms around the reacting bonds alone. Bader's charges are left out where their basins were doubtful, and on a slab with covalent bonds between like atoms, where their signs can mislead. Löwdin's are on another scale, and are too positive by the electrons that their orbitals miss, as their mean shows. A slab's gap and edges are those of the whole thin slab at its k-points, surface states and underside included, so they aren't the material's own. Those points omit Γ, so they can overstate even the slab's gap, and serve only to compare states. Where a molecule has no bound empty level, its LUMO is a state of its box. The dipole is the whole cell's, and is positive where its positive end is on top.", "in_order": [{"state": "the surface before the step", "is": "a minimum", "lengths_Å": {"Si46–Si45": 2.42}, "stiff_vibrations_per_cm": [2184, 2186], "bonded_neighbours_Å": {"Si45": "Si54 2.35, Si48 2.35, Si46 2.42, Si30 2.51", "Si46": "Cl72 2.05, Cl73 2.05, Cl75 2.07, Si45 2.42"}, "loewdin_charges_e": {"Si45": -0.01, "Si46": 0.88, "mean of all atoms": 0.04}, "gap_eV": {"r²SCAN+rVV10": 1.48, "HSE06-D3(BJ)": 1.91}, "band_edges_from_the_vacuum_eV": {"r²SCAN+rVV10": {"highest_filled": -5.42, "lowest_empty": -3.94}, "HSE06-D3(BJ)": {"highest_filled": -5.68, "lowest_empty": -3.77}}, "dipole_e_Å": -0.22}, {"state": "the arriving gas", "is": "a molecule of HCl", "lengths_Å": {"Cl77–H78": 1.28}, "stiff_vibrations_per_cm": [2972], "bonded_neighbours_Å": {"Cl77": "H78 1.28", "H78": "Cl77 1.28"}, "loewdin_charges_e": {"Cl77": -0.19, "H78": 0.28, "mean of all atoms": 0.05}, "homo_lumo_gap_eV": {"r²SCAN+rVV10": 7.77, "HSE06-D3(BJ)": 8.29}}, {"state": "the adsorbed complex", "is": "a minimum off the path, the lowest that was found with the gas whole, which may lie at another site", "energy_eV": -0.18, "lengths_Å": {"Cl77–H78": 1.28, "H78–Cl73": 2.59, "H78–Cl75": 2.99}, "stiff_vibrations_per_cm": [2185, 2186, 2889], "bonded_neighbours_Å": {"Cl73": "Si46 2.07", "Cl75": "Si46 2.05", "Cl77": "H78 1.28", "H78": "Cl77 1.28"}, "loewdin_charges_e": {"Cl73": -0.21, "Cl75": -0.2, "Cl77": -0.2, "H78": 0.26, "mean of all atoms": 0.04}, "gap_eV": {"r²SCAN+rVV10": 1.48, "HSE06-D3(BJ)": 1.91}, "dipole_e_Å": -0.34}, {"state": "the path's start", "is": "a minimum", "energy_eV": -0.08, "lengths_Å": {"Si46–Cl77": 4.39, "Si45–H78": 4.32, "Cl77–H78": 1.29, "Si46–Si45": 2.49}}, {"state": "saddle 1", "is": "a saddle", "energy_eV": 1.54, "lengths_Å": {"Si46–Cl77": 3.33, "Si45–H78": 1.67, "Cl77–H78": 2.02, "Si46–Si45": 2.49}, "angles_deg": {"H78–Cl77–Si46": 60, "Si45–Si46–Cl77": 67, "Cl77–H78–Si45": 126, "Si46–Si45–H78": 86}, "imaginary_wavenumber_per_cm": 386, "stiff_vibrations_per_cm": [1577, 2244, 2251], "bonded_neighbours_Å": {"Si45": "H78 1.67, Si48 2.37, Si46 2.49, Si30 2.60, Si54 2.77", "Si46": "Cl72 2.04, Cl75 2.04, Cl73 2.07, Si45 2.49", "Cl77": "none", "H78": "Si54 1.66, Si45 1.67"}, "loewdin_charges_e": {"Si45": 0.14, "Si46": 0.9, "H78": 0.03, "mean of all atoms": 0.04}, "gap_eV": {"r²SCAN+rVV10": 1.44, "HSE06-D3(BJ)": 1.88}, "dipole_e_Å": -0.53, "other_bonds_since_the_reactants": "Si54–H78 formed"}, {"state": "intermediate 1", "is": "a minimum", "energy_eV": 0.49, "lengths_Å": {"Si46–Cl77": 3.21, "Si45–H78": 1.5, "Cl77–H78": 2.64, "Si46–Si45": 2.51}, "other_bonds_since_the_reactants": "Si54–Cl77 formed, and Si45–Si54 parted"}, {"state": "intermediate 2", "is": "a minimum", "energy_eV": 1.25, "lengths_Å": {"Si46–Cl77": 2.31, "Si45–H78": 1.67, "Cl77–H78": 2.65, "Si46–Si45": 2.54}, "other_bonds_since_the_reactants": "Si54–H78 formed, and Si45–Si54 parted"}, {"state": "saddle 2", "is": "a saddle", "energy_eV": 1.39, "lengths_Å": {"Si46–Cl77": 2.16, "Si45–H78": 1.7, "Cl77–H78": 2.74, "Si46–Si45": 2.94}, "angles_deg": {"H78–Cl77–Si46": 87, "Si45–Si46–Cl77": 79, "Cl77–H78–Si45": 93, "Si46–Si45–H78": 90}, "imaginary_wavenumber_per_cm": 85, "stiff_vibrations_per_cm": [1784, 2182, 2253], "bonded_neighbours_Å": {"Si45": "H78 1.70, Si48 2.37, Si30 2.53", "Si46": "Cl75 2.05, Cl72 2.07, Cl73 2.14, Cl77 2.16", "Cl77": "Si46 2.16", "H78": "Si54 1.58, Si45 1.70"}, "loewdin_charges_e": {"Si45": 0.06, "Si46": 0.98, "Cl77": -0.26, "H78": -0.07, "mean of all atoms": 0.04}, "gap_eV": {"r²SCAN+rVV10": 1.42, "HSE06-D3(BJ)": 1.85}, "dipole_e_Å": -0.51, "other_bonds_since_the_reactants": "Si54–H78 formed, and Si45–Si54 parted"}, {"state": "the path's end", "is": "a minimum", "energy_eV": -0.85, "lengths_Å": {"Si46–Cl77": 2.02, "Si45–H78": 1.51, "Cl77–H78": 5.38, "Si46–Si45": 5.16}, "stiff_vibrations_per_cm": [2025, 2175, 2181], "bonded_neighbours_Å": {"Si45": "H78 1.51, Si48 2.33, Si54 2.33, Si30 2.34", "Si46": "Cl75 2.02, Cl72 2.02, Cl77 2.02, Cl73 2.03", "Cl77": "Si46 2.02", "H78": "Si45 1.51"}, "loewdin_charges_e": {"Si45": 0.1, "Si46": 1.17, "Cl77": -0.19, "H78": -0.1, "mean of all atoms": 0.04}, "gap_eV": {"r²SCAN+rVV10": 1.55, "HSE06-D3(BJ)": 1.97}, "dipole_e_Å": 0.07}, {"state": "the surface after the step", "is": "a minimum", "lengths_Å": {"Si45–H78": 1.51}, "stiff_vibrations_per_cm": [2026, 2161, 2164], "bonded_neighbours_Å": {"Si45": "H78 1.51, Si48 2.33, Si54 2.33, Si30 2.34", "H78": "Si45 1.51"}, "loewdin_charges_e": {"Si45": 0.1, "H78": -0.1, "mean of all atoms": 0.04}, "gap_eV": {"r²SCAN+rVV10": 1.55, "HSE06-D3(BJ)": 1.97}, "band_edges_from_the_vacuum_eV": {"r²SCAN+rVV10": {"highest_filled": -5.06, "lowest_empty": -3.51}, "HSE06-D3(BJ)": {"highest_filled": -5.29, "lowest_empty": -3.32}}, "dipole_e_Å": 0.04}, {"state": "the leaving gas", "is": "a molecule of SiCl₄", "lengths_Å": {"Si46–Cl77": 2.02}, "bonded_neighbours_Å": {"Si46": "Cl72 2.02, Cl77 2.02, Cl75 2.02, Cl73 2.02", "Cl77": "Si46 2.02"}, "loewdin_charges_e": {"Si46": 1.19, "Cl77": -0.2, "mean of all atoms": 0.08}, "homo_lumo_gap_eV": {"r²SCAN+rVV10": 7.08, "HSE06-D3(BJ)": 7.89}}]}, "structures": {"about": "Positions in Å of the reacting groups and the atoms that hold them, with the vacuum along +z. The minima and saddles are r²SCAN+rVV10's. The slab is periodic in its plane, so two bonded atoms may be printed a cell apart.", "the path's start": "Si30 3.84 2.30 11.63; Si45 3.84 2.14 14.16; Si46 3.86 3.51 16.24; Si48 5.83 0.95 14.58; Si54 1.86 0.95 14.57; Cl72 5.52 3.00 17.33; Cl73 3.79 5.55 16.51; Cl75 2.26 2.92 17.42; Cl77 3.81 -0.35 18.32; H78 3.31 0.83 18.24", "saddle 1": "Si30 3.82 2.29 11.65; Si45 3.97 2.26 14.25; Si46 3.78 3.40 16.46; Si48 5.95 1.02 14.64; Si54 1.63 0.82 14.65; Cl72 5.46 3.03 17.55; Cl73 3.72 5.46 16.51; Cl75 2.09 2.91 17.50; Cl77 3.85 0.08 16.71; H78 3.26 0.94 14.99", "saddle 2": "Si30 3.85 2.28 11.64; Si45 4.01 2.47 14.16; Si46 3.88 2.95 17.06; Si48 5.91 1.12 14.54; Si54 1.55 0.79 14.61; Cl72 5.29 2.89 18.58; Cl73 4.39 4.97 16.56; Cl75 1.96 3.29 17.71; Cl77 3.78 0.79 16.99; H78 3.09 1.07 14.36", "the path's end": "Si30 3.84 2.27 11.36; Si45 3.85 1.59 13.60; Si46 3.15 2.79 18.58; Si48 5.89 1.10 14.62; Si54 1.80 1.09 14.62; Cl72 4.00 3.66 20.19; Cl73 3.64 3.84 16.92; Cl75 1.14 2.78 18.79; Cl77 3.82 0.89 18.41; H78 3.85 0.18 13.07"}, "notes_on_the_results": {"doubts": ["Intermediate 2 lies 0.75 eV above intermediate 1. No path up to it was converged, so a higher saddle may lie there.", "By intermediate 1, Si45–Si54 parted too. The equation doesn't show that, and the energies include it.", "The surface after the step has H78 on the far side of Si45 from the bond that parted. "]}, "run_times": ["r²SCAN+rVV10 relaxation, with the learned potential PET-MAD choosing the steps, 14 runs (72 to 78 atoms): 19 to 99 s each on 16 vCPUs (AMD EPYC, Intel Xeon).", "r²SCAN+rVV10 single point, with a search for lower electronic states, 20 runs (72 to 78 atoms): 42 to 116 s each on 16 vCPUs (AMD EPYC, Intel Xeon).", "search for the lowest product with the learned potential PET-MAD and D3(BJ), 3 runs (74 to 78 atoms): 164 to 237 s each on 16 vCPUs (AMD EPYC).", "r²SCAN+rVV10 relaxation of a molecule in the DFT code, with the learned potential PET-MAD choosing the steps, 3 runs (2 to 5 atoms): 11 to 20 s each on 8 vCPUs (AMD EPYC).", "r²SCAN+rVV10 single point of a molecule in the DFT code, with a search for lower electronic states, 3 runs (2 to 5 atoms): 14 to 31 s each on 8 vCPUs (AMD EPYC, Intel Xeon).", "relaxations with the learned potential PET-MAD and D3(BJ) (76 atoms): 95 s on 8 vCPUs (Intel Xeon).", "search for the step's paths with the learned potential PET-MAD and D3(BJ) (78 atoms): 2,094 s on 16 vCPUs (Intel Xeon).", "starts for a second search with the learned potential PET-MAD and D3(BJ) (78 atoms): 183 s on 8 vCPUs (Intel Xeon).", "searches for saddles and their ends with a learned potential, and not DFT (78 atoms): 125 s on one shared H100.", "single points on a second search's paths with the learned potential PET-MAD and D3(BJ) (78 atoms): 69 s on 4 vCPUs (AMD EPYC).", "r²SCAN+rVV10 search for saddles and their ends in the DFT code, with the learned potential PET-MAD choosing the steps (78 atoms): 864 s on 16 vCPUs (AMD EPYC).", "first guesses at the step's saddles with the learned potential PET-MAD and D3(BJ) (78 atoms): 214 s on 16 vCPUs (Intel Xeon).", "relaxations with a learned potential, and not DFT (73 atoms): 10 s on one shared H100.", "checks of the proposed structures with the learned potential PET-MAD and D3(BJ) (78 atoms): 19 s on 8 vCPUs (Intel Xeon).", "rev-vdW-DF2 single point, with a search for lower electronic states, 2 runs (73 to 76 atoms): 31 to 59 s each on 16 vCPUs (AMD EPYC).", "RPBE single point, with a search for lower electronic states, 2 runs (73 to 76 atoms): 21 to 29 s each on 16 vCPUs (AMD EPYC).", "HSE06-D3(BJ) single point, with a search for lower electronic states, 2 runs (73 to 76 atoms): 12 to 14 s each on one H200.", "ωB97M-V single point, with a search for lower electronic states, 2 runs (73 to 76 atoms): 29 to 31 s each on one H200.", "rev-vdW-DF2 single point of a molecule in the DFT code, with a search for lower electronic states, 2 runs (2 to 5 atoms): 8 to 12 s each on 8 vCPUs (AMD EPYC).", "RPBE single point of a molecule in the DFT code, with a search for lower electronic states, 2 runs (2 to 5 atoms): 5 to 7 s each on 8 vCPUs (AMD EPYC).", "HSE06-D3(BJ) single point of a molecule in the DFT code, with a search for lower electronic states, 2 runs (2 to 5 atoms): 11 to 13 s each on 8 vCPUs (AMD EPYC).", "ωB97M-V single point of a molecule in the DFT code, with a search for lower electronic states, 2 runs (2 to 5 atoms): 29 to 57 s each on 8 vCPUs (AMD EPYC).", "rev-vdW-DF2 single points on 5 structures in the DFT code, with a search for lower electronic states (78 atoms): 374 s on 16 vCPUs (Intel Xeon).", "RPBE single points on 5 structures in the DFT code, with a search for lower electronic states (78 atoms): 139 s on 16 vCPUs (Intel Xeon).", "HSE06-D3(BJ) single points on 5 structures in the DFT code, with a search for lower electronic states (78 atoms): 56 s on one H200.", "ωB97M-V single points on 5 structures in the DFT code, with a search for lower electronic states (78 atoms): 150 s on one H200.", "r²SCAN+rVV10 force constants by finite differences in the DFT code, 6 runs (73 to 78 atoms): 280 to 456 s each on 16 vCPUs (AMD EPYC).", "r²SCAN+rVV10 force constants by finite differences in the DFT code, 2 runs (2 to 5 atoms): 21 to 55 s each on 8 vCPUs (AMD EPYC).", "single points of a molecule or a capped cluster in HSE06-D3(BJ), ωB97M-V, r²SCAN+rVV10, in a triple-zeta basis, in the DFT code, 10 runs (2 to 25 atoms): 4 to 57 s each on 8 vCPUs (AMD EPYC, Intel Xeon).", "CCSD(T) of a molecule or a capped cluster in a triple-zeta basis, with MP2 in a quadruple-zeta one, in the DFT code, 5 runs (23 to 25 atoms): 117 to 189 s each on 32 vCPUs (AMD EPYC, Intel Xeon).", "CCSD(T) of a molecule or a capped cluster in a triple-zeta basis, with MP2 in a quadruple-zeta one, in the DFT code, 3 runs (2 to 14 atoms): 4 to 40 s each on 8 vCPUs (AMD EPYC, Intel Xeon).", "CCSD(T) of a molecule or a capped cluster in a triple-zeta basis, with MP2 in a quadruple-zeta one, in the DFT code, 2 runs (17 to 20 atoms): 50 to 90 s each on 16 vCPUs (AMD EPYC, Intel Xeon)."]}